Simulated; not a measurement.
{"formula": "La4Mg3Ni", "space_group": "P4/mmm", "property": "Bader charges", "method": {"name": "r²SCAN, with Bader's analysis of the density", "program": "our DFT code", "known_error": "In our tests on over 100 crystals, our DFT code's and VASP's mean charges of an element differed by 0.01 e in the median, and by about 0.3 e at most, in perchlorates, where our DFT code's match a calculation with all the electrons."}, "notes": ["Sites are numbered by element in the order of the structure's list, and are given only where an element's atoms differ by 0.05 e or more.", "A Bader charge is not an oxidation state: in a salt it's usually smaller, and in an alloy it also counts how the atoms share the space.", "Our own script averages the atoms' charges, and gives any maximum of the density on a bond between two like atoms of a non-metal or metalloid to those atoms.", "Electrons between the atoms, as in an electride, count as an atom's unless the density has a maximum there."], "caution": "The crystal's structure or ground state is in some doubt; see the notes after the results.", "values": {"mean_charges_e": {"La": 0.77, "Mg": -0.52, "Ni": -1.52}, "charges_of_unlike_sites_e": {"La1": 0.57, "La2": 0.96}, "mean_basin_volumes_Å3": {"La": 29.8, "Mg": 28.6, "Ni": 26.2}}, "structure": {"cell": {"a": 3.767, "c": 16.3}, "sites": [["La", "2g", 0, 0, 0.1311], ["La", "2g", 0, 0, 0.4021], ["Mg", "1c", 0.5, 0.5, 0], ["Mg", "2h", 0.5, 0.5, 0.263], ["Ni", "1d", 0.5, 0.5, 0.5]], "relaxed_in": "r²SCAN", "starting_structure": "a calculated one from the Alexandria database"}, "ground_state": {"method": "r²SCAN", "program": "our DFT code", "energy_above_hull_meV_per_atom": 54, "magnetic_order": "antiferromagnetic", "kind_of_order_is_decided_in_this_method": false}, "notes_on_the_results": {"notes": ["The remaining notes are on the crystal's structure and ground state.", "The magnetic order is undecided, since the lowest states are too close to rank with confidence. DFT often gives a metal weak moments that the real one lacks, so this one's may not be real."]}, "run_times": {"this_property": ["Our DFT code, r²SCAN single point with Bader charges (16 atoms, 196 k-points, spin-polarised): 1.8 min on 16 vCPUs (Intel Xeon)."]}}